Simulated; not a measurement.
{"formula": "Y6Ge2As3Se", "space_group": "C2/m", "property": "optical response and colour of a metal", "method": {"name": "r²SCAN", "program": "dft", "known_error": "In our tests on 21 metals, its reflectance near 633 nm missed the measured one by 4 percentage points in the median, but by 19 to 28 in copper, TiN and AuAl₂, and in an earlier test by 38 in VN."}, "notes": ["The spectrum is that of independent particles, without local fields or spin–orbit coupling. The free electrons' damping isn't calculated, but taken as 0.1 eV. The transitions between bands are smeared by 0.1 eV, and their lifetimes, which would smooth peaks and dips, are left out.", "A reflectance is a flat surface's at normal incidence, and the colour is that of its mirror reflection in daylight. They and ε are means over polarisations. The film is free-standing and has that mean ε, and the sunlight is AM1.5G. The sphere is far smaller than the wavelength, and a value for a range is a mean over photon energy. The dip is the lowest clear local minimum from 390 to 750 nm, and its place is only rough.", "The lowest plasmon is taken as the first energy at which ε₁ rises through zero with an ε₂ under 2, or under 5 if that zero is sharp. The strongest peak of energy loss can lie far higher. Over 8 eV ε₁ often grazes zero, so the plasmon can be many eV wide, and another zero could have counted. Its energy hasn't been tested against measurement."], "values": {"unscreened_plasma_energy_of_free_electrons_eV": 2.53, "least_unscreened_plasma_energy_over_polarisations_eV": 1.99, "polarisation_of_plasmon_and_onset": "in the direction in which the crystal conducts best", "lowest_plasmon_eV": 16.0, "interband_onset_eV": null, "reflectance_percent": {"450 nm": 32, "550 nm": 31, "633 nm": 33, "650 nm": 33}, "permittivity_at_633_nm": {"ε1": 4.5, "ε2": 8.4}, "dip_in_reflectance": {"wavelength_nm": 550, "reflectance_percent": 31}, "interband_ε2": {"0.5 eV": 27, "0.75 eV": 18, "1 eV": 14, "1.25 eV": 11, "1.5 eV": 10, "2 eV": 8.2, "3 eV": 8.5, "5 eV": 8.6}, "colour_CIELAB": {"L*": 63, "a*": 2, "b*": -2, "C*": 3}, "sunlight_absorbed_by_an_opaque_piece_percent": 61, "daylight_through_a_10_nm_film_percent": 48, "width_of_hyperbolic_range_eV": 0.0, "absorption_of_a_small_sphere_in_water_um2_per_um3": {"400 to 700 nm": 14, "700 to 1350 nm": 9.4}, "mean_interband_ε2_from_800_to_2500_nm": 15}, "structure": {"cell": {"a": 18.057, "b": 4.069, "c": 8.352, "beta": 103.49}, "sites": [["Y", "4i", 0.1669, 0, 0.0864], ["Y", "4i", 0.1688, 0, 0.5834], ["Y", "4i", 0.4987, 0, 0.242], ["Ge", "4i", 0.334, 0, 0.1682], ["As", "2a", 0, 0, 0], ["As", "4i", 0.3358, 0, 0.6651], ["Se", "2c", 0, 0, 0.5]], "relaxed_in": "r²SCAN", "starting_structure": "a calculated one from the Alexandria database"}, "ground_state": {"method": "r²SCAN", "program": "dft", "energy_above_hull_meV_per_atom": 47, "magnetic_order": "none"}, "notes_on_the_results": {"notes": ["The free electrons' plasma energy is 2.53 eV (3.3 along b, 2.1 at 5° from c and 2.0 nearly perpendicular to the bc plane). The plasmon is given for light polarised in the direction in which the crystal conducts best. That polarisation's ε₁ first rises through zero at 1.29 eV, but with an ε₂ of 9.4 that is too damped to count as a plasmon. The lowest zero that is sharp, or has little loss, is the plasmon at 16.00 eV.", "Up to 8 eV, the mean ε₂ of the transitions between bands has a local peak of 9.2 at 3.6 eV. For light polarised in the direction in which the crystal conducts best, the ε₂ of the transitions between bands is already over 1 at 0.3 eV, the lowest energy that is looked at, so no onset is given. A clear window, in which it stays under 1 just above the plasmon, is looked for only where the plasmon lies under 5 eV.", "At 633 nm, depending on the polarisation, the reflectance runs from 31 to 35%, a contrast of 4 points.", "The absorption of a small sphere of it in water has no strong, clear peak between 0.5 and 5 eV, but rises to 44 μm² per μm³ by 5 eV. The sphere's plasmon needs ε₁ near −3.5 and a small ε₂.", "From 0.60 eV to 1.28 eV, ε₁ is negative for one polarisation and positive for another, and that is the widest of several such stretches. But to count as hyperbolic it has to be larger in size than ε₂ in both, and no such range is 0.05 eV wide. Within that stretch it comes nearest at 1.11 eV, where ε is −4.6 + 11i along b and 5.2 + 12i at 25° from c."]}, "run_times": {"this_property": ["r²SCAN single point with independent-particle optics (12 atoms, 240 k-points, 120-point k-mesh for the optics, 192 bands, k·p interpolation between the k-points): 49 s on 16 vCPUs (AMD EPYC)."]}}